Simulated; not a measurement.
{"formula": "MnGe", "space_group": "P6_3/mmc", "property": "orbital make-up of the electronic states", "method": {"name": "r²SCAN, with Löwdin's projections of the states", "program": "our DFT code", "known_error": "In our tests on 61 crystals, our DFT code and VASP agreed within 0.05 eV on a centre and 1 point on a share nine times in ten, but another choice of orbitals often changes a share by 10 to 60% of itself, and typically moves a centre by 0.1 eV, or by 0.3 for an early metal's d and 0.7 for a metal's p."}, "notes": ["Our DFT code projects the states on free atoms' orbitals, made orthogonal by Löwdin's method, and our own script averages over energy, so counts and shares are approximate.", "A shell's centre is the mean energy of the middle 80% of its filled states, over all its element's atoms, and its marks are the means around their 10% and 90% points. Its count includes its share of the bonds, so a formally empty shell has one too.", "Energies are from the Fermi level, and states are counted down to −12 eV, or −17 for Ge 4s and Ge 4p. A shell may have gaps between its marks, so its centre is a mean and needn't be a level. Weight in a distant band can pull a mark far out, and the centre too.", "Densities of states are of both spins, and are converged to about 5%, except beside narrow peaks and in dips. Those at the Fermi level are averaged over about 0.1 eV, so beside a steep edge they take in its tail.", "The rest of the states lies in shells that aren't named, such as most elements' outer s, or in no orbital, as between the atoms. Most metals' empty p shells aren't projected on, so their neighbours' counts and shares take in part of that weight.", "The remaining notes are on the crystal's structure and ground state.", "r²SCAN can give a metal moments that are too large, or that the real one lacks, and can choose the wrong order.", "r²SCAN's large moments on Mn made several metals' volumes over 5% too large in our tests."], "values": {"filled_shells": {"Mn 3d": {"electrons_per_atom": 5.7, "centre_eV": -2.76, "lower_mark_eV": -4.3, "upper_mark_eV": -1.1}, "Ge 4s": {"electrons_per_atom": 1.6, "centre_eV": -8.69, "lower_mark_eV": -10.4, "upper_mark_eV": -4.7}, "Ge 4p": {"electrons_per_atom": 3.1, "centre_eV": -2.88, "lower_mark_eV": -5.8, "upper_mark_eV": -0.9}}, "states_at_the_fermi_level_per_eV_per_atom": 0.27, "mean_states_per_eV_per_atom_in_ranges_from_the_fermi_level": {"−1.5 to 0 eV": 0.57, "−0.3 to 0 eV": 0.27, "0 to 0.3 eV": 0.27, "0 to 1.5 eV": 0.51}, "shares_at_the_fermi_level_percent": {"Ge 4p": 44, "Mn 3d": 44, "Ge 4s": 7, "the rest": 6}, "states_at_the_fermi_level_per_eV_per_atom_of_its_element": {"Mn 3d": 0.23, "Ge 4s": 0.038, "Ge 4p": 0.23}}, "structure": {"cell": {"a": 3.59, "c": 5.834}, "sites": [["Mn", "2a", 0, 0, 0], ["Ge", "2c", "1/3", "2/3", 0.25]], "relaxed_in": "r²SCAN", "starting_structure": "a calculated one from the Open Quantum Materials Database"}, "ground_state": {"method": "r²SCAN", "program": "our DFT code", "energy_above_hull_meV_per_atom": 30, "magnetic_order": "ferromagnetic"}, "notes_on_the_results": {"notes": ["Within 1.5 eV of the Fermi level the density of states, per eV and atom and averaged over about 0.1 eV, is highest (0.99) at the lower end of that range. Within 1.5 eV of the Fermi level it is lowest (0.26) at +0.10 eV.", "The remaining notes are on the crystal's structure and ground state.", "The crystal's relaxation began in space group Pnma with 8 atoms in the primitive cell, and ended within 0.03 Å of the higher symmetry of space group P6_3/mmc."]}, "run_times": {"this_property": ["Our DFT code, r²SCAN single point with density of states (8 atoms, 360 k-points, 2,178-point k-mesh for the density of states, spin-polarised): 73 s on 16 vCPUs (Intel Xeon)."]}}